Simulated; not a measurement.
{"formula": "Nd2Ti2O5S2", "space_group": "I4/mmm", "property": "point defect", "of": {"defect": "O on S's site"}, "method": {"name": "HSE06 supercell at one k-point, with the atoms held where r²SCAN left them after a search in PBEsol, and corrected for its size", "program": "VASP 6.6.1, with our DFT code for the band gap and the permittivities, and pydefect 0.10.1 for the correction", "known_error": "This sort of defect wasn't checked systematically, but donors' levels deeper than 0.1 eV were 0.3 eV from measured ones on average, and anion vacancies' 0.5 eV; it binds localised holes less deeply than our study in r²SCAN, by up to 2 eV in the widest gaps."}, "notes": ["Charges from +2 to −2 were calculated, in a supercell of 99 atoms whose images lie 11.5 Å apart. There, at one mean-value k-point, away from Γ, VASP relaxed 16 defect structures with PBEsol, and then, with r²SCAN, the best at each charge that the defect held. A relaxation stops, often at its first step in the second functional, once it is predicted to gain under 4 meV more in the first or 8 meV in the second, and that gain is counted. One that runs out of steps may have up to 50 meV left. The size correction (after Kumagai and Oba) uses a static permittivity of 24 to 117 by axis.", "An electron that might trap itself beside it wasn't sought. Only the nearest neighbours are listed, so longer bonds may be left out.", "The remaining notes are on the crystal's structure and ground state.", "Nd is calculated as trivalent, with its 4f electrons held in the core, so their moment and levels are left out. Its PAW file is pslibrary's, regenerated with an added f projector that was set by agreement with VASP.", "The gap in r²SCAN is typically 20 to 30% too narrow, by our tests."], "structure": {"cell": {"a": 3.847, "c": 23.306}, "sites": [["Nd", "4e", 0, 0, 0.3349], ["Ti", "4e", 0, 0, 0.0769], ["O", "2a", 0, 0, 0], ["O", "8g", 0, 0.5, 0.0958], ["S", "4e", 0, 0, 0.2032]], "relaxed_in": "r²SCAN", "starting_structure": "a measured one from the Crystallography Open Database"}, "values": {"host_band_gap_eV": 2.03, "stable_charges": [0], "transition_levels": []}, "ground_state": {"method": "r²SCAN", "program": "our DFT code", "energy_above_hull_meV_per_atom": 0, "magnetic_order_without_4f_moments": "none"}, "notes_on_the_results": {"notes": ["VASP then ran HSE06 on two of the defect's structures and on the perfect cell, with the atoms held. Those are the states that were stable in r²SCAN or might become so, and the hybrid hasn't tested any other charge. The valence-band top is the perfect cell's highest level, moved by r²SCAN's step from its k-point to the true top, and the gap of 2.0 eV is HSE06's by our DFT code. The 4f electrons of Nd are held in the core, so any band edge, level or trapping that they would bring is left out.", "The defect is neutral at every Fermi level, with no level found in the gap. No positive state was found to be stable in the gap (though the crossing (+1/0) lies only 0.05 eV inside the valence band). No negative state was found to be stable in the gap.", "Counting from the valence-band top, the study from r²SCAN's energies, in the same gap, has (+1/0) at 0.01 eV. That study's energy at a charge of +1 isn't plain r²SCAN's, whose self-interaction tends to spread a carrier. The trapped hole's energy is taken from its orbital, as calculated in the same structure without that carrier.", "At a charge of 0, it has 1 Ti at 2.06 Å, 4 Nd at 2.64 Å and 4 O at 2.65 Å, where S had 5 Nd at 2.86 to 3.07 Å, 1 Ti at 2.94 Å, 4 O at 3.16 Å and 4 S at 3.49 Å (of which 1 Nd is now 3.95 Å away and 4 S are now 3.92 Å away), and lies 0.8 Å off the site."]}, "run_times": {"this_property": ["Our DFT code, r²SCAN single point (11 atoms, 49 k-points): 8 s on 4 vCPUs (Intel Xeon).", "Our DFT code, HSE06 single point with band energies (11 atoms, 147 k-points, bands at 2 k-points): 2.1 min on 16 vCPUs (Intel Xeon).", "Our DFT code, r²SCAN single point with band energies (11 atoms, 144 k-points, bands at 4 k-points): 9 s on 4 vCPUs (Intel Xeon).", "Our DFT code, r²SCAN DFPT Γ-point phonons, permittivity and Born charges with their ground state (11 atoms, 128 k-points, 512-point k-mesh for the field's response in a reduced basis, 1,536-point k-mesh for the sum of the electric susceptibility): 11 min on 16 vCPUs (AMD EPYC).", "pydefect, finite-size charge corrections, 21 runs: 3 to 14 s each on 4 vCPUs, summing to 92 s.", "Its runs, timed or not, include those on the perfect crystal, and the semilocal search for the defect's structures."]}}